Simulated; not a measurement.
{"formula": "Sr4Mg3Rh2", "space_group": "C2/m", "property": "optical response and colour of a metal", "method": {"name": "r²SCAN", "program": "dft", "known_error": "In our tests on 21 metals, its reflectance near 633 nm missed the measured one by 4 percentage points in the median, but by 19 to 28 in copper, TiN and AuAl₂, and in an earlier test by 38 in VN."}, "notes": ["The spectrum is that of independent particles, without local fields or spin–orbit coupling. The free electrons' damping isn't calculated, but taken as 0.1 eV. The transitions between bands are smeared by 0.1 eV, and their lifetimes, which would smooth peaks and dips, are left out.", "A reflectance is a flat surface's at normal incidence, and the colour is that of its mirror reflection in daylight. They and ε are means over polarisations. The film is free-standing and has that mean ε, and the sunlight is AM1.5G. The sphere is far smaller than the wavelength, and a value for a range is a mean over photon energy. The dip is the lowest clear local minimum from 390 to 750 nm, and its place is only rough.", "The lowest plasmon is taken as the first energy at which ε₁ rises through zero with an ε₂ under 2, or under 5 if that zero is sharp. The strongest peak of energy loss can lie far higher."], "values": {"unscreened_plasma_energy_of_free_electrons_eV": 3.05, "least_unscreened_plasma_energy_over_polarisations_eV": 2.49, "polarisation_of_plasmon_and_onset": "in the direction in which the crystal conducts best", "lowest_plasmon_eV": 7.14, "interband_onset_eV": null, "reflectance_percent": {"450 nm": 44, "550 nm": 50, "633 nm": 54, "650 nm": 56}, "permittivity_at_633_nm": {"ε1": -4.7, "ε2": 9.0}, "dip_in_reflectance": {"wavelength_nm": 440, "reflectance_percent": 44}, "interband_ε2": {"0.5 eV": 65, "0.75 eV": 37, "1 eV": 23, "1.25 eV": 21, "1.5 eV": 14, "2 eV": 8.7, "3 eV": 7.0, "5 eV": 2.4}, "plasmonic_quality_−ε1/ε2_at_633_nm": 0.52, "colour_CIELAB": {"L*": 76, "a*": 0, "b*": 5, "C*": 5}, "sunlight_absorbed_by_an_opaque_piece_percent": 41, "daylight_through_a_10_nm_film_percent": 43, "width_of_hyperbolic_range_eV": 0.0, "absorption_of_a_small_sphere_in_water_um2_per_um3": {"400 to 700 nm": 31, "700 to 1350 nm": 8.0}, "mean_interband_ε2_from_800_to_2500_nm": 29}, "structure": {"cell": {"a": 17.291, "b": 4.243, "c": 8.004, "beta": 110.64}, "sites": [["Sr", "4i", 0.2259, 0, 0.1783], ["Sr", "4i", 0.4243, 0, 0.6436], ["Mg", "2a", 0, 0, 0], ["Mg", "4i", 0.0946, 0, 0.7498], ["Rh", "4i", 0.4089, 0, 0.0489]], "relaxed_in": "r²SCAN", "starting_structure": "a calculated one from the Alexandria database"}, "ground_state": {"method": "r²SCAN", "program": "dft", "energy_above_hull_meV_per_atom": 47, "magnetic_order": "none"}, "notes_on_the_results": {"notes": ["The free electrons' plasma energy is 3.05 eV (3.3 along b, 3.3 at 3° from c and 2.5 nearly perpendicular to the bc plane). The plasmon is given for light polarised in the direction in which the crystal conducts best. With the transitions between bands, the lowest plasmon lies at 7.14 eV, where that polarisation's ε₁ rises through zero and ε₂, with the free electrons' part, is 1.2.", "For light polarised in the direction in which the crystal conducts best, the ε₂ of the transitions between bands is already over 1 at 0.3 eV, the lowest energy that is looked at, so no onset is given. A clear window, in which it stays under 1 just above the plasmon, is looked for only where the plasmon lies under 5 eV.", "At 633 nm, by axis, ε is −7.7 + 9.2i along b, −3.4 + 8.4i at 29° from c and −3.0 + 9.3i at 50° from a. Depending on the polarisation, the reflectance runs from 49 to 63%, a contrast of 14 points.", "Between 0.5 and 5 eV, a small sphere of it in water absorbs with its most prominent peak at 4.72 eV, where its cross-section for each volume is 128 μm² per μm³ and ε is −1.6 + 2.3i for the polarisation that absorbs most. The sphere's plasmon needs ε₁ near −3.5 and a small ε₂.", "From 7.15 eV to 8 eV, the highest that is looked at, ε₁ is negative for one polarisation and positive for another, and that is the widest of several such stretches. But to count as hyperbolic it has to be larger in size than ε₂ in both, and no such range is 0.05 eV wide. Within that stretch it comes nearest at 7.87 eV, where ε is −0.23 + 1.2i at 45° from c and 0.23 + 1.2i at 25° from a."]}, "run_times": {"this_property": ["r²SCAN single point with independent-particle optics (9 atoms, 240 k-points, 120-point k-mesh for the optics, 158 bands, k·p interpolation between the k-points): 40 s on 16 vCPUs (AMD EPYC)."]}}